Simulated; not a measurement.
{"formula": "CsH2PO3", "space_group": "P2_1/c", "property": "electric field gradients and quadrupole couplings", "method": {"name": "r²SCAN", "program": "dft", "known_error": "In our tests on 74 crystals, 83 quadrupole couplings of various elements lay typically 10% from the measured ones, and within 25% four times in five, though small ones can be far off."}, "notes": ["The gradients are for atoms at rest. Vzz is the tensor's principal value of largest size. A coupling is the size of eQVzz/h, for the isotope's tabulated quadrupole moment Q (Stone, IAEA, INDC(NDS)-0833, 2021). A site's number counts its element's sites in the structure's order.", "Our tests had no ²H. Where water or a CH₃, NH₃ or NH₄ group turns, a measured coupling is an average, and can be far smaller.", "The remaining notes are on the crystal's structure and ground state.", "The gap in r²SCAN is typically 20 to 30% too narrow, by our tests."], "caution": "Some of these results are doubtful; see the notes after them.", "structure": {"cell": {"a": 7.912, "b": 8.973, "c": 13.203, "beta": 104.82}, "sites": [["Cs", "4e", 0.0594, 0.0176, 0.2307], ["Cs", "4e", 0.401, 0.2468, 0.4878], ["H", "4e", 0.1918, 0.5938, 0.0219], ["H", "4e", 0.2305, 0.148, 0.6839], ["H", "4e", 0.2659, 0.6033, 0.5562], ["H", "4e", 0.3703, 0.6272, 0.2473], ["P", "4e", 0.0718, 0.7131, 0.0067], ["P", "4e", 0.4659, 0.0065, 0.7515], ["O", "4e", 0.0048, 0.7297, 0.1023], ["O", "4e", 0.0587, 0.1905, 0.5973], ["O", "4e", 0.1874, 0.6469, 0.491], ["O", "4e", 0.323, 0.1325, 0.7506], ["O", "4e", 0.4078, 0.5143, 0.6416], ["O", "4e", 0.4623, 0.5148, 0.8428]], "relaxed_in": "r²SCAN", "starting_structure": "a measured one from the Crystallography Open Database"}, "values": {"sites": {"Cs1": {"Vzz_1e21_V_per_m2": -3.88, "asymmetry": 0.77, "isotope": "133Cs", "quadrupole_coupling_size_MHz": 0.322, "highest_NQR_line_MHz": 0.065}, "Cs2": {"Vzz_1e21_V_per_m2": 2.77, "asymmetry": 0.88, "isotope": "133Cs", "quadrupole_coupling_size_MHz": 0.23, "highest_NQR_line_MHz": 0.045}, "H1": {"Vzz_1e21_V_per_m2": 1.66, "asymmetry": 0.01, "isotope": "2H", "quadrupole_coupling_size_MHz": 0.115, "highest_NQR_line_MHz": 0.086}, "H2": {"Vzz_1e21_V_per_m2": 2.69, "asymmetry": 0.09, "isotope": "2H", "quadrupole_coupling_size_MHz": 0.186, "highest_NQR_line_MHz": 0.143}, "H3": {"Vzz_1e21_V_per_m2": 2.61, "asymmetry": 0.09, "isotope": "2H", "quadrupole_coupling_size_MHz": 0.181, "highest_NQR_line_MHz": 0.139}, "H4": {"Vzz_1e21_V_per_m2": 1.64, "asymmetry": 0.01, "isotope": "2H", "quadrupole_coupling_size_MHz": 0.114, "highest_NQR_line_MHz": 0.085}, "P1": {"Vzz_1e21_V_per_m2": 4.66, "asymmetry": 0.44}, "P2": {"Vzz_1e21_V_per_m2": 4.74, "asymmetry": 0.45}, "O1": {"Vzz_1e21_V_per_m2": 6.72, "asymmetry": 0.01, "Vzz_axis": "towards a neighbouring P", "isotope": "17O", "quadrupole_coupling_size_MHz": 4.16, "highest_NQR_line_MHz": 1.25}, "O2": {"Vzz_1e21_V_per_m2": 8.17, "asymmetry": 0.05, "Vzz_axis": "towards a neighbouring P", "isotope": "17O", "quadrupole_coupling_size_MHz": 5.06, "highest_NQR_line_MHz": 1.52}, "O3": {"Vzz_1e21_V_per_m2": 11.0, "asymmetry": 0.72, "Vzz_axis": "at 31° to the line to its nearest atom, an H", "isotope": "17O", "quadrupole_coupling_size_MHz": 6.83, "highest_NQR_line_MHz": 1.89}, "O4": {"Vzz_1e21_V_per_m2": 11.1, "asymmetry": 0.72, "Vzz_axis": "at 30° to the line to its nearest atom, an H", "isotope": "17O", "quadrupole_coupling_size_MHz": 6.88, "highest_NQR_line_MHz": 1.91}, "O5": {"Vzz_1e21_V_per_m2": 8.05, "asymmetry": 0.13, "Vzz_axis": "towards a neighbouring P", "isotope": "17O", "quadrupole_coupling_size_MHz": 4.98, "highest_NQR_line_MHz": 1.49}, "O6": {"Vzz_1e21_V_per_m2": 6.74, "asymmetry": 0.03, "Vzz_axis": "towards a neighbouring P", "isotope": "17O", "quadrupole_coupling_size_MHz": 4.17, "highest_NQR_line_MHz": 1.25}}}, "ground_state": {"method": "r²SCAN", "program": "dft", "energy_above_hull_meV_per_atom": 8, "magnetic_order": "none"}, "notes_on_the_results": {"notes": ["By Löwdin's projections, O2's p orbital along the axis of Vzz holds 1.55 electrons, and the two across it 1.77 each on average; O3's p orbital along the axis of Vzz holds 1.47 electrons, and the two across it 1.79 each on average; O4's p orbital along the axis of Vzz holds 1.47 electrons, and the two across it 1.79 each on average. These counts move charge from anions to cations, so they compare only between sites with like neighbours, and to about 0.03 electron. In our tests such counts followed large changes of a gradient, but not always those of about 10%.", "Where the asymmetry is near 1, Vzz's sign and axis say little."]}, "run_times": {"this_property": ["r²SCAN single point with electric field gradients (56 atoms, 60 k-points): 38 s on 16 vCPUs (AMD EPYC).", "r²SCAN single point (56 atoms, 60 k-points): 50 s on 16 vCPUs (AMD EPYC).", "Together these used 23 vCPU-minutes."]}}